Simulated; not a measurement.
{"formula": "SrMg5Si3", "space_group": "Cmcm", "property": "plasma frequency and Fermi velocity", "method": {"name": "r²SCAN", "program": "The DFT code and BoltzTraP2 26.3.1", "known_error": "In our tests on 28 metals, its plasma frequencies missed the measured ones by 13% in the median and were mostly too high, most of all in the magnets Fe and FeSn, at 1.7 and 2.6 times the measured."}, "notes": ["BoltzTraP2 interpolated the bands from 258 irreducible k-points. The sums over the Fermi surface are at 300 K, without spin–orbit coupling. The plasma frequency is Drude's, unscreened. All electrons are taken to have one mean free path λ, which isn't calculated. Correlations that make electrons heavier are left out."], "caution": "Some of these results are doubtful; see the notes after them.", "values": {"plasma_frequency_eV": 0.62, "rms_fermi_velocity_1e5_m_per_s": 2.87, "resistivity_times_mean_free_path_1e-16_ohm_m2": 388, "lowest_plasma_frequency_eV": 0.47, "highest_plasma_frequency_eV": 0.78, "resistivity_times_mean_free_path_along_best_axis_1e-16_ohm_m2": 257, "resistivity_times_mean_free_path_along_worst_axis_1e-16_ohm_m2": 605}, "structure": {"cell": {"a": 4.392, "b": 14.542, "c": 12.756}, "sites": [["Sr", "4c", 0, 0.1438, 0.25], ["Mg", "4a", 0, 0, 0], ["Mg", "8f", 0, 0.1943, 0.5648], ["Mg", "8f", 0, 0.4494, 0.1394], ["Si", "4c", 0, 0.9066, 0.25], ["Si", "8f", 0, 0.3765, 0.5541]], "relaxed_in": "r²SCAN", "starting_structure": "a calculated one from the Alexandria database"}, "ground_state": {"method": "r²SCAN", "program": "dft", "energy_above_hull_meV_per_atom": 65, "magnetic_order": "none"}, "notes_on_the_results": {"notes": ["The plasma frequency is 0.78 eV along b, 0.57 along a and 0.47 along c, with a root mean square of 0.62. On their own k-mesh, these sums have 0.041 states per eV and atom at the Fermi level.", "The resistivity times λ is 257 × 10⁻¹⁶ Ω m² along b, 456 along a and 605 along c, with a harmonic mean of 388.", "In this method it has few carriers, whose number rests on a slight overlap of the bands, so these figures are only rough.", "The remaining notes are on the crystal's structure and ground state.", "The ground state's bands, in r²SCAN, touch or overlap only slightly, and that functional can close a real gap."]}, "run_times": {"this_property": ["r²SCAN single point with band energies, 5 runs (18 atoms, 108 k-points): from 11 s (bands at 50 k-points) to 25 s (bands at 114 k-points) on 16 vCPUs (AMD EPYC), summing to 97 s.", "BoltzTraP2, band interpolation and Boltzmann transport, 3 runs (18 atoms, 6 bands): from 3 s (50 irreducible k-points) to 3 s (258 irreducible k-points) on 4 vCPUs (AMD EPYC), summing to 9 s.", "Together these used 26 vCPU-minutes."]}}